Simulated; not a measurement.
{"formula": "Pb(OH)I", "space_group": "Pnma", "property": "point defect", "of": {"defect": "Pb vacancy"}, "method": {"name": "r²SCAN supercell at one k-point, searched from several starting structures in PBEsol, corrected for its size, and set against HSE06's band edges", "program": "VASP 6.6.1, with our DFT code for the band edges and the permittivity, and pydefect 0.10.1 for the correction", "known_error": "This sort of defect wasn't checked systematically, but donors' levels deeper than 0.1 eV were 0.4 eV from measured ones on average, and anion vacancies' 0.6 eV, and localised holes were up to 0.8 eV too deep; formation energies were 0.5 eV off for Schottky and Frenkel pairs, nearly all in halides, and a like calculation of neutral oxygen vacancies was 0.8 eV off."}, "notes": ["Charges from +4 to −4 were calculated, in a supercell of 64 atoms whose images lie 11.6 Å apart. There, at one mean-value k-point, away from Γ, VASP relaxed 33 defect structures with PBEsol, and then, with r²SCAN, the best at each charge that the defect held. A relaxation stops, often at its first step in the second functional, once it is predicted to gain under 4 meV more in the first or 8 meV in the second, and that gain is counted. One that runs out of steps may have up to 50 meV left. The size correction (after Kumagai and Oba) uses a static permittivity of 16 to 40 by axis.", "The remaining notes are on the crystal's structure and ground state.", "The gap in r²SCAN is typically 20 to 30% too narrow, by our tests.", "With spin–orbit coupling a gap in r²SCAN is usually too narrow, so it needn't be nearer the real one than the gap without."], "caution": "Some of these results are doubtful; see the notes after them.", "structure": {"cell": {"a": 7.913, "b": 4.233, "c": 10.558}, "sites": [["Pb", "4c", 0.1803, 0.25, 0.0794], ["O", "4c", 0.3858, 0.25, 0.4656], ["H", "4c", 0.3145, 0.25, 0.3911], ["I", "4c", 0.4483, 0.25, 0.819]], "relaxed_in": "r²SCAN", "starting_structure": "a calculated one from the Materials Project"}, "values": {"host_band_gap_eV": 3.68, "stable_charges": [2, 0, -1, -2], "transition_levels": [{"charges": "+2/0", "above_valence_band_eV": 0.45, "below_conduction_band_eV": 3.24}, {"charges": "0/-1", "above_valence_band_eV": null, "below_conduction_band_eV": null}, {"charges": "-1/-2", "above_valence_band_eV": 0.83, "below_conduction_band_eV": 2.86, "kind": "hole localised at the defect"}], "formation_energy_with_fermi_level_at_valence_band_top_eV": {"+2": 2.39, "+1": 3.05, "0": 3.28, "-1": 3.86, "-2": 4.68}, "formation_energy_with_fermi_level_in_mid_gap_eV": 1.0, "growth_for_these_energies": {"chemical_potentials_from_elements_at_0_K_eV": {"Pb": -0.85}, "in_equilibrium_with": ["H₂ gas at 1000 K and 1 bar", "solid H₂O from the Materials Project", "solid Pb₃O₂(OH)I (structure by analogy)"]}, "opposite_growth": {"chemical_potentials_from_elements_at_0_K_eV": {"Pb": -0.45}, "in_equilibrium_with": ["I₂ gas at 1000 K and 1 bar", "solid Pb₃O₂I₂ from the Materials Project", "solid Pb₃O₂(OH)I (structure by analogy)"], "adds_to_formation_energy_eV": 0.4}, "unpaired_electrons": {"+2": 0, "0": 0, "-1": 1, "-2": 0}, "capture_of_a_carrier": {"charge_before": -1, "captures": "electron", "zero_phonon_line_eV": 2.86, "relaxation_energy_eV": 1.01, "mean_phonon_energy_meV": 26, "huang_rhys_factor": 39.4, "classical_barrier_to_nonradiative_capture_eV": 0.84, "emission_peak_if_radiative_eV": 1.84, "emission_width_at_300_K_eV": 0.56}}, "ground_state": {"method": "r²SCAN", "program": "our DFT code", "energy_above_hull_meV_per_atom": 0, "magnetic_order": "none"}, "notes_on_the_results": {"notes": ["Aligned by the mean electrostatic potential, HSE06's valence-band top lies 0.34 eV below r²SCAN's, and its conduction-band bottom 0.11 eV above r²SCAN's, whose gap is 3.23 eV with the supercell's settings. These values leave out spin–orbit coupling, which narrows the ground state's gap by 0.61 eV. Unless it is said below, a deep level stays put while those edges move, so its depth changes by that edge's shift.", "The level (+2/0) takes more than one electron at once (negative U), and there the charge +1 lies 0.22 eV higher. The level (0/−1) isn't settled, since if the localised hole comes out too deep, it comes out too near the valence band. The crossing (0/−2) doesn't depend on that, and lies 0.70 eV above the valence-band top. At the level (−1/−2) the hole is localised on a pair of I that were 4.30 Å apart. Its energy is taken from the orbital that it empties, in the distorted cell with that orbital filled, since r²SCAN would spread it out, and moves with the valence-band top from r²SCAN to HSE06.", "At a charge of −2, its 3 nearest O (at first 2.38 to 2.49 Å away) move about 0.25 Å outwards. At a charge of 0, one I atom nearby moves 2.4 Å towards the site, and then has 1 H at 2.32 Å. At a charge of +2, one I atom nearby moves 3.1 Å, into the empty site, and then has 2 O at 2.02 to 2.06 Å and 1 H at 2.44 Å. At a charge of −1 the defect has the localised hole. It is shared by two I, which close from 4.30 to 3.39 Å and hold 45% of its orbital each.", "By these energies the crystal can't form from H₂, I₂ and O₂ at 1000 K and 1 bar (−0.71 eV for H, −1.06 eV for I and −1.10 eV for O), so the growth that needs the least of those gases is taken, whether or not it is the best.", "At a charge of −1 the defect can capture an electron from the conduction-band bottom, which frees 2.86 eV. The atoms then move, by 10.0 amu^½ Å in mass-weighted distance, and give 1.01 eV to phonons, so the emission peaks at 1.84 eV. Of that relaxation, 0.23 eV is the correction for the cell's size, mostly for the ions' polarisation beyond it. The motion and its forces are only those within the cell. By the forces that set off that motion, the phonons' mean energy is 26 meV, and so the Huang–Rhys factor is 39. That makes the band 0.38 eV wide at half its height in the cold, and 0.56 eV at 300 K. The two states' parabolas cross 0.84 eV up, which is the classical barrier to capture without light. Any error in HSE06's gap passes into these energies. Stiff modes rule the phonons' mean energy, so the Huang–Rhys factor is a lower bound. In our tests in GaN, this method's emission peaks were 0.15 to 0.9 eV too low.", "At a charge of +4 and +1 at least one starting structure didn't settle, or rearranged the whole cell, and is left out. At the higher charges, the vacancy's holes can bond the anions around it in many ways. So further starting structures brought those anions together, or moved one towards the empty site. The most promising new structures, if any, were also relaxed in r²SCAN, and count where it finds them clearly lower. A still lower one isn't ruled out.", "By this method a hole also traps itself in the perfect crystal, by 0.36 eV, so no more than the rest of its depth binds it to the defect.", "These numbers aren't settled, and are only for information. Counted from the valence-band top, the runs put the level (0/−1) at 0.58 eV.", "With the Fermi level at the valence-band top, the formation energy is 3.48 eV at a charge of +4. By these runs that charge is never stable, and in a larger cell the defect may not keep it.", "With the Fermi level less than 1.34 eV below the conduction-band bottom its energy is below zero, so it would form until it had pushed the Fermi level back.", "By this method, the last hole at a charge of +2 is bound hardly more deeply, if at all, than one that traps itself in the perfect crystal, which gains 0.36 eV with its self-interaction avoided. So it may belong or pass to the host, and that charge may not be stable. The charge −1 is stable by only 0.12 eV, which is within this method's error, so it may not be stable at all. At a charge of +2 it has in effect become I on Pb's site beside a vacancy of I. No barrier to that change was calculated, so a plain vacancy may persist, with other levels. Only the nearest neighbours are listed, so longer bonds may be left out. In such a compound of Pb, HSE06's gap may be too wide as well as too narrow, and the levels' depths err with it. The edges' error also passes into the formation energies of charged states, and of those with a shallow or localised carrier."]}, "run_times": {"this_property": ["Our DFT code, r²SCAN single point, 2 runs (16 atoms): 11 s (36 k-points) and 21 s (120 k-points) on 4 vCPUs (AMD EPYC).", "Our DFT code, HSE06 single point with band energies (16 atoms, 20 k-points, bands at 7 k-points): 1.8 min on 16 vCPUs (AMD EPYC).", "Our DFT code, r²SCAN single point with band energies (16 atoms, 72 k-points, bands at 4 k-points): 24 s on 4 vCPUs (Intel Xeon).", "Our DFT code, r²SCAN DFPT Γ-point phonons, permittivity and Born charges with their ground state (16 atoms, 36 k-points, further k-points of its own for the field's response): 91 s on 16 vCPUs (Intel Xeon).", "Our DFT code, r²SCAN DFPT Γ-point phonons with their ground state (16 atoms, 120 k-points): 77 s on 16 vCPUs (Intel Xeon).", "pydefect, finite-size charge corrections, 55 runs: 1 to 6 s each on 4 vCPUs, summing to 2.5 min.", "Its runs, timed or not, include those on the perfect crystal, and any on an element, but not those behind its hull of competing phases."]}}